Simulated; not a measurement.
{"material": "amorphous Si₆₂Mg₁₇Y₁₁B₁₀ oxynitride with 20% N", "nominal_atomic_percent": {"B": 3.89, "Mg": 6.62, "N": 12.21, "O": 48.85, "Si": 24.14, "Y": 4.28}, "how_its_cells_were_made": "The learned potential PET-MAD-S 1.6 cooled 6 melts of about 100 atoms (starting temperature 4100 to 4400 K) at 110 to 120 K/ps, with its pressure corrected to DFT's, to 45% of their starting temperature, and then to 300 K in a few ps. VASP, in r²SCAN+rVV10 without spin, then relaxed each glass's atoms and volume at 0 K. Springs kept the hot anions from pairing. So fast a quench leaves more disorder than a real glass has, and the composition may really crystallise or unmix.", "cell": "Number 4 of 6. One cell's values scatter about the glass's.", "atoms_in_the_cell": {"B": 4, "Mg": 6, "N": 13, "O": 50, "Si": 25, "Y": 5}, "structure": {"method": "A learned potential's quench, last relaxed in r²SCAN+rVV10 by our DFT code.", "cubic_cell_side_angstrom": 10.915, "positions_angstrom": {"B": [[6.13, 2.91, 6.2], [7.03, 10.08, 3.66], [9.46, 6.7, 9.93], [8.59, 6.06, 5.72]], "Mg": [[3.76, 3.84, 7.89], [0.53, 7.77, 4.79], [4.4, 10.0, 1.93], [9.12, 3.52, 5.23], [6.75, 4.91, 3.72], [10.63, 2.83, 1.69]], "N": [[10.76, 8.28, 2.82], [6.95, 0.66, 9.23], [8.24, 6.33, 9.31], [4.76, 2.48, 9.16], [8.94, 3.24, 0.38], [8.06, 0.13, 3.53], [1.07, 7.96, 0.27], [6.26, 3.99, 0.13], [4.41, 0.06, 8.23], [1.93, 2.74, 8.09], [3.51, 5.6, 1.87], [1.69, 10.2, 1.64], [9.46, 6.89, 0.48]], "O": [[5.11, 3.79, 6.48], [3.84, 9.03, 6.6], [5.61, 7.29, 5.89], [2.07, 1.67, 3.02], [3.62, 0.77, 0.97], [9.77, 2.34, 3.63], [1.82, 7.49, 6.29], [3.75, 5.83, 6.88], [6.81, 1.36, 1.01], [7.13, 8.87, 4.33], [2.62, 3.92, 4.2], [7.24, 3.43, 2.49], [4.44, 1.95, 4.19], [5.96, 9.79, 0.28], [5.06, 5.42, 4.58], [4.28, 5.05, 9.37], [6.23, 1.73, 6.89], [2.17, 1.69, 5.54], [9.04, 5.23, 6.77], [7.06, 3.17, 5.21], [1.14, 1.79, 0.6], [6.27, 6.21, 2.33], [1.93, 9.21, 4.2], [3.39, 3.43, 0.2], [10.65, 6.82, 9.19], [6.56, 5.52, 7.27], [9.22, 10.29, 7.98], [5.2, 8.47, 8.88], [8.25, 7.35, 6.05], [5.78, 10.45, 3.18], [10.83, 9.19, 6.23], [10.89, 3.07, 6.61], [9.56, 1.64, 9.11], [9.53, 0.7, 5.67], [10.86, 10.89, 3.51], [8.57, 10.54, 10.67], [8.55, 5.44, 4.52], [0.65, 0.46, 7.23], [10.56, 3.99, 9.21], [1.88, 6.38, 3.98], [8.06, 3.72, 8.61], [1.27, 5.26, 7.53], [1.4, 4.4, 1.94], [3.59, 9.01, 0.15], [6.5, 9.45, 6.84], [4.33, 8.07, 2.65], [1.79, 10.18, 9.67], [1.7, 5.42, 10.47], [5.34, 7.2, 0.31], [2.25, 7.34, 8.76]], "Si": [[6.99, 0.12, 10.86], [6.91, 8.25, 5.79], [4.85, 3.81, 10.2], [0.86, 9.64, 3.04], [5.6, 1.28, 8.35], [2.92, 2.32, 4.23], [2.38, 5.12, 3.15], [1.98, 9.39, 0.16], [4.82, 6.74, 1.89], [0.65, 3.86, 7.98], [10.62, 7.71, 1.3], [7.95, 5.27, 8.06], [5.03, 8.61, 10.45], [5.3, 5.55, 6.18], [1.22, 1.93, 6.78], [7.33, 3.0, 0.92], [9.21, 3.16, 9.63], [8.63, 0.32, 9.15], [9.52, 0.75, 3.99], [10.16, 10.56, 6.69], [5.03, 9.53, 7.6], [1.17, 6.83, 9.92], [2.56, 4.72, 0.73], [2.12, 0.97, 1.58], [2.34, 6.43, 7.36]], "Y": [[6.4, 1.67, 3.47], [7.36, 5.93, 0.43], [3.61, 7.75, 4.72], [2.9, 1.37, 9.77], [1.91, 9.45, 7.48]]}}, "density": {"method": "The volume that VASP's r²SCAN+rVV10 gave after the learned potential's quench.", "known_error": "It was 4% from the measured density (root mean square) in 45 oxide glasses and dense films.", "g_per_cm3": 2.96}, "thermal_conductivity": {"method": "Calculated by the harmonic theory of Allen and Feldman, in r²SCAN+rVV10 without spin, by our plane-wave PAW DFT code. That relaxed the cell's atoms again at its volume, to 0.003 eV/Å, and found its force constants by perturbation theory, at 500 eV and Γ. They were interpolated to 4×4×4 wavevectors, with the long-ranged forces of the Born charges. A mode's diffusivity sums its couplings to the others by the heat flux, and we gave that sum's delta function a Gaussian's standard deviation of 1.4 meV, which is four spacings of the lower half of the modes. The modes have Bose–Einstein statistics, and the structure is frozen at every temperature. Anharmonicity, the long free paths of sound waves, any electrons' heat and a film's interfaces are left out.", "known_error": "It usually reads low, and it failed its check on films. For about 55 bulk oxide glasses at room temperature, it gave a median 0.8 of the measured value, and 0.65 to 1.1 for eight in ten. About a quarter of those were measured as diffusivities, which we multiplied by our own heat capacities. For 19 oxide and nitride films the median was 0.8 too, but that range was 0.5 to 1.6, and it predicted the changes between one laboratory's films no better than assuming none. In–Zn and In–Ga–Zn oxides read 0.45 to 0.75, and no oxide of Hf or Zr could be checked. Other temperatures are nearly unchecked, and the cold values can be much lower still, as Si₃N₄'s was at 100 K.", "at_300_k_w_per_m_k": 0.831, "along_x_y_and_z_at_300_k_w_per_m_k": [0.759, 0.847, 0.886], "by_temperature_w_per_m_k": {"100 K": 0.395, "150 K": 0.563, "200 K": 0.681, "250 K": 0.767, "300 K": 0.831, "400 K": 0.918, "500 K": 0.972, "600 K": 1.01}}, "dielectric_response": {"method": "Perturbation theory in r²SCAN+rVV10 by our DFT code, on a shifted 2×2×2 mesh, with the ions' part from the harmonic modes at Γ. One soft mode can dominate that part in a cell.", "known_error": "These weren't themselves checked against measurements. In 356 oxide cells both constants were a median 2% above those of a method in VASP, whose static constant erred by about 25% against measured oxides. That one was 1.6 to 1.8 times too high for five of nine films with much La or Zr, and only 0.4 to 0.6 of the four highest measured constants, those of Nb₂O₅, SrTa₂O₆, LaLuO₃ and a bismuth borate.", "electronic_dielectric_constant": 2.87, "static_dielectric_constant": 7.09, "mean_born_charges_e": {"B": 2.09, "Mg": 2.12, "N": -2.13, "O": -1.81, "Si": 3.18, "Y": 3.52}}, "run_times": ["r²SCAN+rVV10 relaxation, perturbation theory with a field and Allen–Feldman sums in our DFT code (103 atoms): 462 s on 16 vCPUs (AMD EPYC)."]}